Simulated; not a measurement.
{"formula": "LiBaPO4", "space_group": "P6_3", "property": "effective masses", "method": {"name": "r²SCAN without spin–orbit coupling or phonons, as the bare bands' conductivity masses, averaged over each edge's carriers at 300 K", "program": "The DFT code and BoltzTraP2 26.3.1", "known_error": "We have no test on bands as narrow as its holes', whose masses depend strongly on the functional, and whose real carriers often hop as small polarons, while in our tests the electrons' masses of 12 semiconductors were 8% off HSE06's."}, "notes": ["A carrier's mass is the harmonic mean over directions.", "The distance to the next band is the least at one k-point, among the states within 0.1 eV of the edge.", "The remaining notes are on the crystal's structure and ground state.", "The gap in r²SCAN is typically 20 to 30% too narrow, by our tests."], "values": {"electron_mass_mₑ": 0.59, "electron_masses_by_direction_mₑ": {"in the ab plane": 0.55, "along c": 0.68}, "electron_density_of_states_mass_mₑ": 0.58, "effective_density_of_conduction_states_at_300_K_per_cm3": 1.1e+19, "conduction_bottom_at": "Γ", "distance_to_the_next_conduction_band_eV": 1.01, "hole_mass_mₑ": 7.3, "hole_masses_by_direction_mₑ": {"in the ab plane": 24, "along c": 3.0}, "hole_density_of_states_mass_mₑ": 16, "effective_density_of_valence_states_at_300_K_per_cm3": 1.6e+21, "valence_top_at": "M", "distance_to_the_next_valence_band_eV": 0.0}, "structure": {"cell": {"a": 5.114, "c": 8.702}, "sites": [["Li", "2b", "1/3", "2/3", 0], ["Ba", "2a", 0, 0, 0.192], ["P", "2b", "1/3", "2/3", 0.3955], ["O", "2b", "1/3", "2/3", 0.2175], ["O", "6c", 0.0518, 0.3756, 0.4503]], "relaxed_in": "r²SCAN", "starting_structure": "a calculated one, made by putting other elements into a structure from the Materials Project or the Crystallography Open Database and relaxing it with the learned potential PET-OMat"}, "ground_state": {"method": "r²SCAN", "program": "dft", "energy_above_hull_meV_per_atom": 8, "magnetic_order": "none"}, "run_times": {"this_property": ["r²SCAN single point with band energies (14 atoms, 75 k-points, bands at 36 k-points): 18 s on 4 vCPUs (Intel Xeon).", "r²SCAN single point with band energies, 4 runs (14 atoms, 75 k-points): from 9 s to 24 s (both of those: bands at 320 k-points) on 16 vCPUs, summing to 64 s.", "BoltzTraP2, band interpolation and Boltzmann transport (14 atoms, 7 bands, 501 irreducible k-points): 14 s on 4 vCPUs (AMD EPYC).", "Together these used 19 vCPU-minutes."]}}